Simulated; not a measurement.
{"formula": "FePd2F8", "space_group": "C2/m", "property": "magnetic moments under pressure", "method": {"name": "r²SCAN+U (U = 2.5 eV on Fe), from cells of slightly less and more volume with the shape and atoms relaxed, at 0 K", "program": "dft", "known_error": "In our tests of r²SCAN on three strongly magnetic metals, the net moment's fall with pressure was within 12% of the measured one in two of them, but three times too small in YFe₂, and in 29 crystals whose d ln m/d ln V was 1 or more, another meta-GGA found no magnetic order in half, and typically differed by a factor of two in the rest."}, "notes": ["The remaining notes are on the crystal's structure and ground state.", "r²SCAN+U can choose the wrong magnetic order, or give one to a crystal that really has none."], "caution": "The crystal's structure or ground state is in some doubt; see the notes after the results.", "values": {"log_moment_slope_with_log_volume": 0.04, "hydrostatic_bulk_modulus_GPa": 44.4}, "structure": {"cell": {"a": 8.876, "b": 6.619, "c": 4.833, "beta": 97.26}, "sites": [["Fe", "2a", 0, 0, 0], ["Pd", "4i", 0.3735, 0, 0.7485], ["F", "4i", 0.1506, 0, 0.7462], ["F", "4i", 0.4085, 0, 0.2554], ["F", "8j", 0.1197, 0.2001, 0.2296]], "relaxed_in": "r²SCAN+U (U = 2.5 eV on Fe)", "starting_structure": "a calculated one from the Alexandria database"}, "ground_state": {"method": "r²SCAN+U", "program": "dft", "energy_above_hull_meV_per_atom": 84, "magnetic_order": "antiferromagnetic", "kind_of_order_is_decided_in_this_method": false}, "notes_on_the_results": {"notes": ["With 2% less and more volume (steps of 0.02 in ln V), and the shape and atoms relaxed, in the same magnetic order, the pressure changes by +0.95 and −0.82 GPa, which is a bulk modulus of 44.4 GPa. Each 1% of volume changes a by 0.36%, b by 0.10% and c by 0.40%, and the angles too.", "The integral of the spin density's size, which is 0.53 μB per atom, changes by −0.08% when squeezed and by +0.07% when stretched, so d ln m/d ln V is 0.04.", "The remaining notes are on the crystal's structure and ground state.", "The magnetic order is undecided, since the lowest states are too close to rank with confidence.", "The crystal comes out as a metal with its U, which suits insulators: a U favours moments, and an order of charges or orbitals that would open a gap can be missed."]}, "run_times": {"this_property": ["r²SCAN+U relaxation in a fixed cell, 9 runs (22 atoms, 320 k-points, spin-polarised): from 43 s (2 steps) to 1.8 min (6 steps) on 16 vCPUs (AMD EPYC), summing to 9.3 min."]}}